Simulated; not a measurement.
{"formula": "Bi2S3", "space_group": "Pnma", "property": "point defect", "of": {"defect": "Bi vacancy", "site": ["Bi", "4c", 0.0133, 0.25, 0.1743]}, "method": {"name": "HSE06 supercell at one k-point, with the atoms held where r²SCAN+rVV10 left them after a search in PBEsol, and corrected for its size", "program": "VASP 6.6.1, with our DFT code for the band gap and the permittivities, and pydefect 0.10.1 for the correction", "known_error": "This sort of defect wasn't checked systematically, but donors' levels deeper than 0.1 eV were 0.3 eV from measured ones on average, and anion vacancies' 0.5 eV."}, "notes": ["Charges from +3 to −3 were calculated, in a supercell of 60 atoms whose images lie 11.1 Å apart. There, at one mean-value k-point, away from Γ, VASP relaxed 51 defect structures with PBEsol, and then, with r²SCAN+rVV10, the best at each charge that the defect held. A relaxation stops, often at its first step in the second functional, once it is predicted to gain under 4 meV more in the first or 8 meV in the second, and that gain is counted. One that runs out of steps may have up to 50 meV left. The size correction (after Kumagai and Oba) uses a static permittivity of 19 to 95 by axis. Of two sites it is on the one that is lowest at a charge of −3, by 0.34 eV in PBEsol. Its other charges were started only there, and on another site its levels may differ.", "At a charge of −1 or above, the vacancy's holes can bond the anions around it in many ways. So further starting structures brought those anions together, or moved one towards the empty site. The most promising new structures, if any, were also relaxed in r²SCAN+rVV10, and count where it finds them clearly lower. A still lower one isn't ruled out.", "Only the nearest neighbours are listed, so longer bonds may be left out.", "The remaining notes are on the crystal's structure and ground state.", "Without spin–orbit coupling, the gap in r²SCAN+rVV10 of a compound of Pb, Bi or Po can be far wider than the real one, as it is in PbTe and Bi₂Te₃.", "With spin–orbit coupling a gap in r²SCAN+rVV10 is usually too narrow, so it needn't be nearer the real one than the gap without."], "caution": "The crystal's structure or ground state is in some doubt; see the notes after the results.", "structure": {"cell": {"a": 11.361, "b": 3.987, "c": 11.076}, "sites": [["Bi", "4c", 0.0133, 0.25, 0.1743], ["Bi", "4c", 0.3393, 0.25, 0.9672], ["S", "4c", 0.0491, 0.25, 0.6286], ["S", "4c", 0.2141, 0.25, 0.3067], ["S", "4c", 0.3784, 0.25, 0.5572]], "relaxed_in": "r²SCAN+rVV10", "starting_structure": "a measured one from the Crystallography Open Database"}, "values": {"host_band_gap_eV": 1.99, "stable_charges": [3, 1, -3], "transition_levels": [{"charges": "+3/+1", "above_valence_band_eV": 0.74, "below_conduction_band_eV": 1.24}, {"charges": "+1/-3", "above_valence_band_eV": 1.19, "below_conduction_band_eV": 0.79}]}, "ground_state": {"method": "r²SCAN+rVV10", "program": "our DFT code", "energy_above_hull_meV_per_atom": 0, "magnetic_order": "none"}, "notes_on_the_results": {"notes": ["VASP then ran HSE06 on seven of the defect's structures and on the perfect cell, with the atoms held. Those are the states that were stable in r²SCAN or might become so, and the hybrid hasn't tested any other charge. The valence-band top is the perfect cell's highest level, moved by r²SCAN's step from its k-point to the true top, and the gap of 2.0 eV is HSE06's by our DFT code. These values leave out spin–orbit coupling, which narrows the ground state's gap by 0.47 eV.", "A hybrid can put a charge's structures and spins in another order than r²SCAN+rVV10 does, and tends to favour bonds between anions. So any other one that r²SCAN+rVV10 had relaxed was to be repeated too, if by r²SCAN+rVV10's differences of energy it would come within 0.2 eV of being stable in HSE06, or within 0.8 eV where it has more such bonds than r²SCAN+rVV10's choice. That added one run, at a charge of 0. For the charge of 0, a state with one more such bond lies 0.10 eV below the first one that HSE06 ran, and takes its place. r²SCAN+rVV10 had put it 0.05 eV above its own choice.", "As the Fermi level rises through the gap, the defect's charge goes from +3 to +1, then −3. (+3/+1) lies 0.74 eV above the valence-band top and 1.24 eV below the conduction-band bottom. It takes more than one electron at once (negative U), and there the charge +2 lies 0.28 eV higher. (+1/−3) lies 1.19 eV above the valence-band top and 0.79 eV below the conduction-band bottom. It takes more than one electron at once (negative U), and there the charge 0 lies 0.61 eV higher, −1 lies 0.33 eV higher and −2 lies 0.93 eV higher.", "Counting from the valence-band top, the study from r²SCAN+rVV10's energies, in the same gap, has (+3/+1) at 0.66 eV; (+1/−3) at 1.10 eV.", "At a charge of −3, its 6 nearest S (at first 2.68 to 3.04 Å away) move by up to 0.3 Å outwards and 0.2 Å inwards. At a charge of +1, one S atom nearby moves 2.4 Å, into the empty site, and then has 2 S at 2.07 Å. At a charge of +3, one S atom nearby moves 2.2 Å, into the empty site, and then has 2 S at 2.02 to 2.07 Å, while one other S atom moves 1.4 Å towards the site, and 4 atoms have between them formed 3 S–S bonds of 2.02 to 2.09 Å.", "The remaining notes are on the crystal's structure and ground state.", "Only estimates put some other structures of this formula higher, so one may still be lower. They rest partly on a stored DFT result in ABINIT's r²SCAN, shifted by a fit to the scale of our DFT code's r²SCAN+rVV10, and partly on a structure that a learned potential relaxed, and DFT didn't."]}, "run_times": {"this_property": ["Our DFT code, r²SCAN single point, 2 runs (20 atoms): 8 s (20 k-points) and 15 s (90 k-points) on 4 vCPUs (AMD EPYC).", "Our DFT code, r²SCAN single point with band energies, 3 runs (20 atoms, 20 k-points): from 5 s (bands at 22 k-points) to 7 s (bands at 44 k-points) on 16 vCPUs (AMD EPYC), summing to 19 s.", "Our DFT code, r²SCAN single point with band energies, 3 runs (20 atoms): from 9 s (20 k-points, bands at 10 k-points) to 18 s (48 k-points, bands at 4 k-points) on 4 vCPUs (AMD EPYC), summing to 36 s.", "Our DFT code, HSE06 single point with band energies (20 atoms, 24 k-points, bands at 5 k-points): 73 s on 32 vCPUs (AMD EPYC).", "Our DFT code, r²SCAN DFPT Γ-point phonons, permittivity and Born charges with their ground state (20 atoms, 32 k-points, 108-point k-mesh for the density and further k-points of its own for the field's response): 1.8 min on 16 vCPUs (AMD EPYC).", "pydefect, finite-size charge corrections, 62 runs: 2 to 4 s each on 4 vCPUs, summing to 2.8 min.", "Its runs, timed or not, include those on the perfect crystal, and the semilocal search for the defect's structures."]}}